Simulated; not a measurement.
{"formula": "BaSrBi", "space_group": "F-43m", "property": "orbital make-up of the electronic states", "method": {"name": "r²SCAN+rVV10, with Löwdin's projections of the states", "program": "our DFT code", "known_error": "In our tests on 61 crystals, our DFT code and VASP agreed within 0.05 eV on a centre and 1 point on a share nine times in ten, but another choice of orbitals often changes a share by 10 to 60% of itself, and typically moves a centre by 0.1 eV, or by 0.3 for an early metal's d and 0.7 for a metal's p."}, "notes": ["Our DFT code projects the states on free atoms' orbitals, made orthogonal by Löwdin's method, and our own script averages over energy, so counts and shares are approximate.", "A shell's centre is the mean energy of the middle 80% of its filled states, over all its element's atoms, and its marks are the means around their 10% and 90% points. Its count includes its share of the bonds, so a formally empty shell has one too.", "Energies are from the Fermi level, and states are counted down to −17 eV. A shell may have gaps between its marks, so its centre is a mean and needn't be a level. Weight in a distant band can pull a mark far out, and the centre too.", "Densities of states are of both spins, and are converged to about 5%, except beside narrow peaks and in dips. Those at the Fermi level are averaged over about 0.1 eV, so beside a steep edge they take in its tail.", "The rest of the states lies in shells that aren't named, such as most elements' outer s, or in no orbital, as between the atoms. Most metals' empty p shells aren't projected on, so their neighbours' counts and shares take in part of that weight.", "The empty d shells of Ba and Sr are projected on for the shares, and not for the counts.", "The d shells of Ba and Sr are wide enough to take in part of the neighbours' states, so their weight at the Fermi level can be too high.", "These states are calculated without spin–orbit coupling, which would split Ba 5p and Bi 6p."], "caution": "The crystal's structure or ground state is in some doubt; see the notes after the results.", "structure": {"cell": {"a": 8.137}, "sites": [["Ba", "4a", 0, 0, 0], ["Sr", "4b", 0.5, 0.5, 0.5], ["Bi", "4c", 0.25, 0.25, 0.25]], "relaxed_in": "r²SCAN+rVV10", "starting_structure": "a calculated one from the Open Quantum Materials Database"}, "values": {"filled_shells": {"Ba 5p": {"electrons_per_atom": 6.0, "centre_eV": -14.78, "lower_mark_eV": -14.9, "upper_mark_eV": -14.7}, "Bi 6s": {"electrons_per_atom": 1.8, "centre_eV": -10.96, "lower_mark_eV": -11.4, "upper_mark_eV": -10.9}, "Bi 6p": {"electrons_per_atom": 4.8, "centre_eV": -2.52, "lower_mark_eV": -3.2, "upper_mark_eV": -2.1}}, "states_at_the_fermi_level_per_eV_per_atom": 0.55, "mean_states_per_eV_per_atom_in_ranges_from_the_fermi_level": {"−1.5 to 0 eV": 0.22, "−0.3 to 0 eV": 0.58, "0 to 0.3 eV": 0.59, "0 to 1.5 eV": 1.12}, "shares_at_the_fermi_level_percent": {"Ba 5d": 43, "Sr 4d": 37, "Bi 6p": 5, "Bi 6s": 2, "the rest": 13}, "states_at_the_fermi_level_per_eV_per_atom_of_its_element": {"Ba 5d": 0.71, "Sr 4d": 0.61, "Bi 6s": 0.034, "Bi 6p": 0.075}}, "ground_state": {"method": "r²SCAN+rVV10", "program": "our DFT code", "energy_above_hull_meV_per_atom": 118, "magnetic_order": "none"}, "notes_on_the_results": {"notes": ["Within 1.5 eV of the Fermi level the density of states, per eV and atom and averaged over about 0.1 eV, is highest (2.72) at +1.20 eV. It stays above half of that from +0.98 to +1.38 eV. Unaveraged, it is under 0.002, as in a gap or a very light band, from about −1.93 to −0.88 eV.", "The remaining notes are on the crystal's structure and ground state.", "The crystal lies 118 meV per atom above another structure of this formula, one from our own calculations in space group I4/mmm."]}, "run_times": {"this_property": ["Our DFT code, r²SCAN+rVV10 single point with density of states, 2 runs (3 atoms, 8×8×8 k-mesh, 14×14×14 k-mesh for the density of states): 26 s each on 4 vCPUs (Intel Xeon).", "Of these, the runs added for the analysis of the shells (methods run: r²SCAN+rVV10) used 1.7 vCPU-minutes.", "Of these, the runs added for the analysis of the Fermi level (methods run: r²SCAN+rVV10) used 1.7 vCPU-minutes.", "A calculation may also rest on runs that weren't added for it."]}}